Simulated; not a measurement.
{"series": "Ru(CH3C(O)CC(CH3)O)(acac)2* → Ru(acac)2* + CH3C(O)CC(CH3)O* (acac is acetylacetonate, C5H7O2), on the clean faces of conductors", "what_changes": "the face", "about": "These values are gathered from the members' own records, and the series may have further members that aren't given here. A pair of members is compared in the methods that have both. The methods disagree on it if two put it in opposite orders, each by more than any stated margin, and it's otherwise too close to tell if one is within that margin. Signs are counted likewise. A percentage is null where the mean size is within the margin. Agreement between methods doesn't show that they're right.", "quantities": [{"quantity": "the reaction's energy, in eV", "methods_and_checks": ["Plane-wave PAW DFT. rev-vdW-DF2 made the structures and vibrations, from starts that learned potentials proposed, and r²SCAN+rVV10, optB88-vdW and RPBE are single points on those structures. optB88-vdW is close kin to rev-vdW-DF2, so their agreement shows little, and RPBE has no dispersion, so it binds large fragments too weakly. A star marks what is adsorbed. Each fragment is alone in its cell on a clean face, where a film that grows is crowded and rough. Energies are electronic, with no zero-point energy unless they say so. Against 9 binding energies of H, O and small molecules on Ru, Rh and Ir, derived from measurements, the mean absolute error was 0.33 eV (29% of the mean size) in rev-vdW-DF2, 0.49 (43%) in r²SCAN+rVV10, 0.33 (29%) in optB88-vdW and 0.29 (25%) in RPBE. In rev-vdW-DF2, all of them were too strong. RPBE's error is mostly that of NH₃ and two alkanes, which it binds too weakly or not at all. In rev-vdW-DF2, 7 differences between them of over 0.2 eV (0.61 on average) were 25% off, and 100% had the right sign. So rev-vdW-DF2 missed our pass mark (0.2 eV and 25%, with differences under 50% off and 85% right in sign). Trends between faces are barely tested. No measured case had a halogen, a precursor or a large ligand, or was on Mo or a compound. In all 26 whole reactions that were checked against tabulated enthalpies (of metal halides, carbonyls and RuO₄), all four methods put the way from the gaseous precursor to the film too far uphill, by a mean 1.6 to 1.9 eV a molecule (47% to 57% of the mean size). Their spread doesn't show this error, and how it's shared among the steps is unknown."], "members": [{"member": "CsCl-type RuSi(110)", "rev-vdW-DF2": -0.34, "r²SCAN+rVV10": -0.25, "optB88-vdW": -0.27, "RPBE": -0.34}, {"member": "RuAl(100)", "rev-vdW-DF2": -1.82, "r²SCAN+rVV10": -1.71, "optB88-vdW": -1.78, "RPBE": -2.5}], "agreement": {"margin": 0.05, "all methods but RPBE": {"on_each_member's_sign": {"agree": 2, "disagree": 0}, "on_each_pair's_order": {"agree": 1, "disagree": 0}}, "all methods": {"on_each_member's_sign": {"agree": 2, "disagree": 0}, "on_each_pair's_order": {"agree": 1, "disagree": 0}}, "r²SCAN+rVV10 against rev-vdW-DF2": {"on_each_member's_sign": {"agree": 2, "disagree": 0}, "on_each_pair's_order": {"agree": 1, "disagree": 0}, "mean_difference": 0.1, "mean_absolute_difference_as_percent_of_the_mean_size": 9.3, "mean_absolute_difference_in_changes_between_members_as_percent_of_their_mean_size": 1.4}, "optB88-vdW against rev-vdW-DF2": {"on_each_member's_sign": {"agree": 2, "disagree": 0}, "on_each_pair's_order": {"agree": 1, "disagree": 0}, "mean_difference": 0.055, "mean_absolute_difference_as_percent_of_the_mean_size": 5.1, "mean_absolute_difference_in_changes_between_members_as_percent_of_their_mean_size": 2.0}, "RPBE against rev-vdW-DF2": {"on_each_member's_sign": {"agree": 2, "disagree": 0}, "on_each_pair's_order": {"agree": 1, "disagree": 0}, "mean_difference": -0.34, "mean_absolute_difference_as_percent_of_the_mean_size": 31.5, "mean_absolute_difference_in_changes_between_members_as_percent_of_their_mean_size": 45.9}}}, {"quantity": "the barrier, as the rise from the reactants to the highest of them, the top and the products, in eV", "methods_and_checks": ["Plane-wave PAW DFT. rev-vdW-DF2 made the structures and vibrations, from starts that learned potentials proposed, and r²SCAN+rVV10, optB88-vdW and RPBE are single points on those structures. optB88-vdW is close kin to rev-vdW-DF2, so their agreement shows little, and RPBE has no dispersion, so it binds large fragments too weakly. A star marks what is adsorbed. Each fragment is alone in its cell on a clean face, where a film that grows is crowded and rough. Energies are electronic, with no zero-point energy unless they say so. Against 15 barriers of small molecules on Ru, Rh, Ir and NiAl, derived from measurements (three are those of functionals that match molecular beams, one of them RPBE), the mean absolute error was 0.41 eV (46% of the mean size) in rev-vdW-DF2, 0.50 (55%) in r²SCAN+rVV10, 0.35 (39%) in optB88-vdW and 0.16 (18%) in RPBE. On average rev-vdW-DF2 put the 7 from the gas 0.56 eV (77%) too low, the 5 splittings on the surface 0.29 eV (31%) too low and the 3 recombinations 0.28 eV (22%) too high. In rev-vdW-DF2, 29 differences between them of over 0.2 eV (0.87 on average) were 58% off, and 86% had the right sign. So rev-vdW-DF2 missed our pass mark (0.2 eV and 25%, with differences under 50% off and 85% right in sign). RPBE met it. Trends between faces are barely tested. No measured case had a halogen, a precursor or a large ligand, or was on Mo or a silicide. In all 26 whole reactions that were checked against tabulated enthalpies (of metal halides, carbonyls and RuO₄), all four methods put the way from the gaseous precursor to the film too far uphill, by a mean 1.6 to 1.9 eV a molecule (47% to 57% of the mean size). Their spread doesn't show this error, and how it's shared among the steps is unknown."], "members": [{"member": "CsCl-type RuSi(110)", "rev-vdW-DF2": 0.47, "r²SCAN+rVV10": 0.41, "optB88-vdW": 0.44, "RPBE": 0.36}, {"member": "RuAl(100)", "rev-vdW-DF2": 0.92, "r²SCAN+rVV10": 0.95, "optB88-vdW": 0.95, "RPBE": 0.34}], "agreement": {"margin": 0.05, "all methods but RPBE": {"on_each_member's_sign": {"agree": 2, "disagree": 0}, "on_each_pair's_order": {"agree": 1, "disagree": 0}}, "all methods": {"on_each_member's_sign": {"agree": 2, "disagree": 0}, "on_each_pair's_order": {"agree": 0, "disagree": 0, "too_close_to_tell": 1}}, "r²SCAN+rVV10 against rev-vdW-DF2": {"on_each_member's_sign": {"agree": 2, "disagree": 0}, "on_each_pair's_order": {"agree": 1, "disagree": 0}, "mean_difference": -0.015, "mean_absolute_difference_as_percent_of_the_mean_size": 6.5, "mean_absolute_difference_in_changes_between_members_as_percent_of_their_mean_size": 20.0}, "optB88-vdW against rev-vdW-DF2": {"on_each_member's_sign": {"agree": 2, "disagree": 0}, "on_each_pair's_order": {"agree": 1, "disagree": 0}, "mean_difference": 0.0, "mean_absolute_difference_as_percent_of_the_mean_size": 4.3, "mean_absolute_difference_in_changes_between_members_as_percent_of_their_mean_size": 13.3}, "RPBE against rev-vdW-DF2": {"on_each_member's_sign": {"agree": 2, "disagree": 0}, "on_each_pair's_order": {"agree": 0, "disagree": 0, "too_close_to_tell": 1}, "mean_difference": -0.345, "mean_absolute_difference_as_percent_of_the_mean_size": 49.6, "mean_absolute_difference_in_changes_between_members_as_percent_of_their_mean_size": 104.4}}}]}